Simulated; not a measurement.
{"formula": "Cu2FeSiS4", "space_group": "Pmn2_1", "property": "Raman spectrum", "method": {"name": "harmonic modes at Γ, from force constants by displacements in r²SCAN", "program": "The DFT code, with our own scripts for the modes and their symmetries", "known_error": "In our tests on 11 magnets with a gap, ten of them with a U, half of 62 measured Raman lines were met within 1.2%, and nine in ten within 3.8%."}, "notes": ["Only a few kinds of bond are examined in naming a mode's motion, so it may also stretch others.", "The magnetic order has less symmetry than the atoms, and the modes are averaged over its domains, so any splitting that it causes is left out.", "Scattering by magnons is left out.", "The remaining notes are on the crystal's structure and ground state.", "r²SCAN can choose the wrong magnetic order, or give one to a crystal that really has none."], "caution": "The crystal's structure or ground state is in some doubt; see the notes after the results.", "values": {"lines_allowed_by_symmetry": 45, "strongest_line_cm-1": null, "strongest_line_percent_of_area": null, "strongest_line_efficiency_1e-9_per_cm_per_sr": null, "total_efficiency_1e-9_per_cm_per_sr": null, "lines": [{"frequency_cm-1": 66, "symmetry": "A2", "kinetic_energy_and_motion": "Cu 77%, S 22%"}, {"frequency_cm-1": 74, "symmetry": "A1", "kinetic_energy_and_motion": "Cu 58%, S 23%, Fe 16%"}, {"frequency_cm-1": 78, "symmetry": "A2", "kinetic_energy_and_motion": "Fe 47%, S 33%"}, {"frequency_cm-1": 86, "symmetry": "A2", "kinetic_energy_and_motion": "Cu 86%"}, {"frequency_cm-1": 87, "symmetry": "B1", "kinetic_energy_and_motion": "Cu 65%, Fe 18%, S 16%"}, {"frequency_cm-1": 89, "symmetry": "B2", "kinetic_energy_and_motion": "Cu 47%, Fe 33%, S 20%"}, {"frequency_cm-1": 95, "symmetry": "B1", "kinetic_energy_and_motion": "Cu 65%, S 17%, Fe 17%"}, {"frequency_cm-1": 96, "symmetry": "A1", "kinetic_energy_and_motion": "Cu 44%, Fe 33%, S 21%"}, {"frequency_cm-1": 104, "symmetry": "B2", "kinetic_energy_and_motion": "Cu 61%, S 21%"}, {"frequency_cm-1": 110, "symmetry": "A2", "kinetic_energy_and_motion": "Cu 79%"}, {"frequency_cm-1": 118, "symmetry": "B1", "kinetic_energy_and_motion": "Cu 85%"}, {"frequency_cm-1": 122, "symmetry": "A1", "kinetic_energy_and_motion": "Cu 51%, Fe 31%"}, {"frequency_cm-1": 124, "symmetry": "B2", "kinetic_energy_and_motion": "Fe 48%, Cu 30%, S 19%"}, {"frequency_cm-1": 132, "symmetry": "A1", "kinetic_energy_and_motion": "Cu 41%, Fe 35%, S 15%"}, {"frequency_cm-1": 145, "symmetry": "B2", "kinetic_energy_and_motion": "Cu 70%, Fe 23%"}, {"frequency_cm-1": 190, "symmetry": "B2", "kinetic_energy_and_motion": "S 37%, Cu 26%, Si 23%"}, {"frequency_cm-1": 196, "symmetry": "A1", "kinetic_energy_and_motion": "S 44%, Cu 30%, Si 23%; stretches Cu–S"}, {"frequency_cm-1": 209, "symmetry": "A1", "kinetic_energy_and_motion": "S 37%, Cu 25%, Si 20%; stretches Cu–S"}, {"frequency_cm-1": 209, "symmetry": "B1", "kinetic_energy_and_motion": "S 41%, Fe 24%, Cu 21%; stretches Cu–S"}, {"frequency_cm-1": 214, "symmetry": "A2", "kinetic_energy_and_motion": "S 53%, Si 25%, Fe 20%"}, {"frequency_cm-1": 225, "symmetry": "B2", "kinetic_energy_and_motion": "S 46%, Si 24%, Cu 18%; stretches Cu–S"}, {"frequency_cm-1": 249, "symmetry": "A2", "kinetic_energy_and_motion": "S 78%, Cu 21%; stretches Cu–S"}, {"frequency_cm-1": 274, "symmetry": "B2", "kinetic_energy_and_motion": "S 90%; stretches Cu–S"}, {"frequency_cm-1": 275, "symmetry": "B1", "kinetic_energy_and_motion": "S 77%; stretches Cu–S"}, {"frequency_cm-1": 276, "symmetry": "A1", "kinetic_energy_and_motion": "S 88%; stretches Cu–S"}, {"frequency_cm-1": 280, "symmetry": "B1", "kinetic_energy_and_motion": "S 97%; stretches Cu–S"}, {"frequency_cm-1": 282, "symmetry": "A2", "kinetic_energy_and_motion": "S 80%; stretches Cu–S"}, {"frequency_cm-1": 294, "symmetry": "B1", "kinetic_energy_and_motion": "S 80%, Fe 16%"}, {"frequency_cm-1": 294, "symmetry": "A2", "kinetic_energy_and_motion": "S 82%; stretches Cu–S"}, {"frequency_cm-1": 299, "symmetry": "A1", "kinetic_energy_and_motion": "S 87%; stretches Cu–S"}, {"frequency_cm-1": 310, "symmetry": "B2", "kinetic_energy_and_motion": "S 92%; stretches Cu–S"}, {"frequency_cm-1": 313, "symmetry": "B1", "kinetic_energy_and_motion": "S 87%; stretches Cu–S"}, {"frequency_cm-1": 315, "symmetry": "A2", "kinetic_energy_and_motion": "S 89%; stretches Cu–S"}, {"frequency_cm-1": 319, "symmetry": "B2", "kinetic_energy_and_motion": "S 81%, Fe 18%"}, {"frequency_cm-1": 320, "symmetry": "A1", "kinetic_energy_and_motion": "S 74%, Fe 22%"}, {"frequency_cm-1": 329, "symmetry": "B2", "kinetic_energy_and_motion": "S 75%, Fe 22%"}, {"frequency_cm-1": 331, "symmetry": "A1", "kinetic_energy_and_motion": "S 80%, Fe 16%"}, {"frequency_cm-1": 375, "symmetry": "A1", "kinetic_energy_and_motion": "S 100%"}, {"frequency_cm-1": 376, "symmetry": "B2", "kinetic_energy_and_motion": "S 98%"}, {"frequency_cm-1": 486, "symmetry": "B1", "kinetic_energy_and_motion": "Si 60%, S 40%; stretches Si–S"}, {"frequency_cm-1": 487, "symmetry": "A1", "kinetic_energy_and_motion": "Si 59%, S 41%; stretches Si–S"}, {"frequency_cm-1": 493, "symmetry": "A2", "kinetic_energy_and_motion": "Si 61%, S 39%; stretches Si–S"}, {"frequency_cm-1": 495, "symmetry": "A1", "kinetic_energy_and_motion": "Si 60%, S 40%; stretches Si–S"}, {"frequency_cm-1": 498, "symmetry": "B2", "kinetic_energy_and_motion": "Si 62%, S 38%; stretches Si–S"}, {"frequency_cm-1": 506, "symmetry": "B2", "kinetic_energy_and_motion": "Si 61%, S 39%; stretches Si–S"}], "optical_modes_by_where_symmetry_allows_them": {"Raman": "10A2", "Raman and infrared": "13A1 + 9B1 + 13B2"}}, "structure": {"cell": {"a": 7.388, "b": 6.343, "c": 6.108}, "sites": [["Cu", "4b", 0.2483, 0.1738, 0], ["Fe", "2a", 0, 0.3441, 0.488], ["Si", "2a", 0, 0.6705, 0.9897], ["S", "2a", 0, 0.3521, 0.8716], ["S", "2a", 0, 0.6788, 0.3421], ["S", "4b", 0.2371, 0.8321, 0.8726]], "relaxed_in": "r²SCAN", "starting_structure": "a calculated one from the Materials Project"}, "ground_state": {"method": "r²SCAN", "program": "dft", "energy_above_hull_meV_per_atom": 0, "magnetic_order": "antiferromagnetic"}, "notes_on_the_results": {"notes": ["The lines' areas aren't calculated. The DFT code gives a magnet's only in a GGA, and in PBEsol without a U this one has no gap, or almost none.", "A separate calculation of its harmonic spectrum, by frozen waves, found no imaginary mode at its own wavevectors.", "The remaining notes are on the crystal's structure and ground state.", "Without a U, the gap in r²SCAN of a compound with moments on an open d shell can be several times too narrow."]}, "run_times": {"this_property": ["r²SCAN finite-difference Γ-point phonons with their ground state (32 atoms, 4×4×4 k-mesh, spin-polarised): 2.9 h on 16 vCPUs (AMD EPYC).", "PBEsol single point (32 atoms, 16 k-points, spin-polarised): 48 s on 4 vCPUs (Intel Xeon).", "Together these used 46 vCPU-hours."]}}